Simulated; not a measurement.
{"formula": "SrLaAgTeS2", "space_group": "Cmcm", "property": "refractive index and optical absorption", "method": {"name": "r²SCAN+rVV10 by independent particles, moved to HSE06's gap, without excitons, local fields, phonons or spin–orbit coupling", "program": "dft", "known_error": "In our tests on 54 crystals with direct gaps over 1.2 eV, it missed the refractive index measured below the gap by 3% on average, while Abbe numbers were about a quarter too high, and absorption near the edge was often only half the measured."}, "notes": ["If p, d or f levels of Te form a band edge, spin–orbit coupling mixes them, which can brighten a weak or forbidden transition, though not one that parity forbids, and can shrink the spread between polarisations. r²SCAN+rVV10 misplaces the f levels of La, so the transitions from or to them are unreliable.", "The onsets share the error of HSE06's gap. In our tests on 80 compounds of Cu or Ag, HSE06 missed the measured gap by 0.35 eV on average, and was usually too narrow.", "Coordinates of k are in the reciprocal axes of the conventional cell.", "The remaining notes are on the crystal's structure and ground state.", "r²SCAN+rVV10 puts Cu's and Ag's filled d levels too high, so such a compound's gap is typically 0.6 to 1.1 eV too narrow, and can close."], "caution": "Some of these results are doubtful; see the notes after them.", "structure": {"cell": {"a": 4.2, "b": 14.276, "c": 11.504}, "sites": [["Ag", "4c", 0, 0.4872, 0.25], ["Sr", "4c", 0, 0.7898, 0.25], ["La", "4a", 0, 0, 0], ["Te", "4c", 0, 0.1123, 0.25], ["S", "8f", 0, 0.3748, 0.0802]], "relaxed_in": "r²SCAN+rVV10", "starting_structure": "a calculated one from the Open Quantum Materials Database"}, "values": {"refractive_index_at_long_wavelengths": 2.48, "electronic_permittivity": 6.16, "refractive_index_at_589_nm": 2.69, "refractive_index_at_589_nm_by_polarisation": {"along a": 2.73, "along b": 2.67, "along c": 2.68}, "birefringence_at_long_wavelengths": 0.042, "birefringence_at_589_nm": 0.061, "abbe_number": null, "onset_of_direct_absorption_at_1_per_μm_eV": 2.86, "onset_above_band_gap_eV": 1.01, "onset_of_direct_absorption_at_10_per_μm_eV": 3.22, "direct_absorption_at_589_nm_per_μm": 0.25, "efficiency_of_an_ideal_solar_cell_0.5_μm_thick_by_direct_absorption_percent": 9.4}, "ground_state": {"method": "r²SCAN+rVV10", "program": "dft", "energy_above_hull_meV_per_atom": 128, "magnetic_order": "none"}, "notes_on_the_results": {"notes": ["Every transition is moved up by 0.37 eV, which makes the least direct gap 1.85 eV, as in HSE06. That is also its band gap.", "The transition across r²SCAN+rVV10's least direct gap, at the zone-boundary point k = (0, 1, 0), is weak: its Kane energy 2|p|²/m is 0.05 eV, as a mean over polarisations (0.16 along a, 0.00 along b and 0.00 along c). The first transition at that point whose mean Kane energy is 1 eV or more lies 1.42 eV higher.", "Direct absorption that is under 1 per μm, but can still matter in a thick piece, begins at the least direct gap of 1.85 eV.", "Some polarisation reaches 1 per μm at 2.20 eV, but from 2.47 to 2.67 eV none does, and only at 3.10 eV do they all. By axis, it is first reached at 2.20 eV along a, 2.68 eV along b and 3.10 eV along c. In between, the strongest absorption falls back to 0.61 per μm, at 2.64 eV.", "Up to 9 eV, the mean ε₂, smoothed by 0.1 eV, has peaks of 10 at 4.4 eV and 7.4 at 5.4 eV.", "Light of 589 nm lies above the direct gap, so the index there is the real part of a complex one, which we haven't tested and which can change fast with the wavelength. The mean index rises by 0.1779 from 656 to 486 nm, for an Abbe number of 9.5, which doesn't count, since the crystal absorbs at or near those wavelengths.", "Sunlight (AM1.5G) offers 18.2 mA/cm² above the band gap of 1.85 eV, of which a film 500 nm thick on a mirror, with no reflection at its front, absorbs 6.7. With only the radiative loss of a perfect absorber with that gap, a film's efficiency would be 9.4%.", "Spin–orbit coupling, which is left out, narrows the least direct gap by 0.07 eV, and may move the onsets by as much.", "A weaker band lies below the main absorption, and the onset at 1 per μm may be either's."]}, "run_times": {"this_property": ["HSE06 single point with band energies (12 atoms, 81 k-points, bands at 4 k-points): 38 s on 16 vCPUs (AMD EPYC).", "r²SCAN+rVV10 single point with independent-particle optics (12 atoms, 81 k-points, 164 bands, k·p interpolation between the k-points): 2.2 min on 4 vCPUs (AMD EPYC).", "r²SCAN+rVV10 single point with independent-particle optics (12 atoms, 81 k-points, 1 k-point for the optics, 54 empty bands): 49 s on 4 vCPUs (AMD EPYC).", "Together these used 22 vCPU-minutes."]}}